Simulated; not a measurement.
{"formula": "SrLa3O4Se3", "space_group": "Amm2", "property": "electric field gradients and quadrupole couplings", "method": {"name": "r²SCAN", "program": "dft", "known_error": "In our tests on 74 crystals, 83 quadrupole couplings of various elements lay typically 10% from the measured ones, and within 25% four times in five, though small ones can be far off."}, "notes": ["The gradients are for atoms at rest. Vzz is the tensor's principal value of largest size. A coupling is the size of eQVzz/h, for the isotope's tabulated quadrupole moment Q (Stone, IAEA, INDC(NDS)-0833, 2021). A site's number counts its element's sites in the structure's order."], "caution": "Some of these results are doubtful; see the notes after them.", "values": {"sites": {"Sr": {"Vzz_1e21_V_per_m2": -3.79, "asymmetry": 0.39, "isotope": "87Sr", "quadrupole_coupling_size_MHz": 28.0, "highest_NQR_line_MHz": 4.6}, "La1": {"Vzz_1e21_V_per_m2": 8.4, "asymmetry": 0.87, "Vzz_axis": "along c", "isotope": "139La", "quadrupole_coupling_size_MHz": 41.9, "highest_NQR_line_MHz": 8.25}, "La2": {"Vzz_1e21_V_per_m2": 11.0, "asymmetry": 0.18, "Vzz_axis": "at 71° to its shortest bond (to O)", "isotope": "139La", "quadrupole_coupling_size_MHz": 54.6, "highest_NQR_line_MHz": 11.7}, "O1": {"Vzz_1e21_V_per_m2": 0.85, "asymmetry": 0.96, "isotope": "17O", "quadrupole_coupling_size_MHz": 0.526, "highest_NQR_line_MHz": 0.14}, "O2": {"Vzz_1e21_V_per_m2": 0.74, "asymmetry": 0.15, "isotope": "17O", "quadrupole_coupling_size_MHz": 0.458, "highest_NQR_line_MHz": 0.137}, "O3": {"Vzz_1e21_V_per_m2": 0.89, "asymmetry": 0.98, "isotope": "17O", "quadrupole_coupling_size_MHz": 0.552, "highest_NQR_line_MHz": 0.147}, "Se1": {"Vzz_1e21_V_per_m2": 58.0, "asymmetry": 0.13}, "Se2": {"Vzz_1e21_V_per_m2": 54.4, "asymmetry": 0.06}}}, "structure": {"cell": {"a": 8.19, "b": 4.213, "c": 13.794}, "sites": [["Sr", "2a", 0, 0, 0], ["La", "2b", 0.5, 0, 0.0099], ["La", "4c", 0.2407, 0, 0.673], ["O", "2a", 0, 0, 0.5911], ["O", "2b", 0.5, 0, 0.5967], ["O", "4c", 0.2567, 0, 0.0932], ["Se", "2a", 0, 0, 0.316], ["Se", "4c", 0.3228, 0, 0.3537]], "relaxed_in": "r²SCAN", "starting_structure": "a calculated one, made by putting other elements into a structure from the Materials Project or the Crystallography Open Database and relaxing it with the learned potential PET-OMat"}, "ground_state": {"method": "r²SCAN", "program": "dft", "energy_above_hull_meV_per_atom": 46, "magnetic_order": "none"}, "notes_on_the_results": {"notes": ["At Sr, O1, O2, O3, Se1 and Se2, a coarser mesh of k-points may change the gradient by up to a quarter, or by 0.04 × 10²¹ V/m² where it is small.", "Where the asymmetry is near 1, Vzz's sign and axis say little."]}, "run_times": {"this_property": ["r²SCAN single point with electric field gradients (11 atoms, 750 k-points): 26 s on 16 vCPUs (AMD EPYC).", "r²SCAN single point with electric field gradients (11 atoms, 400 k-points): 45 s on 4 vCPUs (AMD EPYC).", "Together these used 9.9 vCPU-minutes."]}}